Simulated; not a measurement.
{"formula": "LiCa2Br5", "space_group": "Cmcm", "property": "effective masses", "method": {"name": "r²SCAN+rVV10 without spin–orbit coupling or phonons, as the bare bands' conductivity masses, averaged over each edge's carriers at 300 K", "program": "The DFT code and BoltzTraP2 26.3.1", "known_error": "In our tests against HSE06 with spin–orbit coupling, r²SCAN's mean masses were 8% off for the electrons of 12 semiconductors and 13% off for the holes of nine, which were mostly too light."}, "notes": ["A carrier's mass is the harmonic mean over directions.", "The distance to the next band is the least at one k-point, among the states within 0.1 eV of the edge.", "Coordinates of k are in the reciprocal axes of the conventional cell.", "The remaining notes are on the crystal's structure and ground state.", "The gap of a halide in r²SCAN+rVV10 is typically 25 to 35% too narrow, by our tests."], "caution": "Some of these results are doubtful; see the notes after them.", "values": {"electron_mass_mₑ": 1.4, "electron_masses_by_direction_mₑ": {"along b": 1.1, "along a": 1.2, "along c": 2.1}, "electron_density_of_states_mass_mₑ": 1.6, "effective_density_of_conduction_states_at_300_K_per_cm3": 5.2e+19, "conduction_bottom_at": "zone-boundary point k = (0, 1, 0)", "distance_to_the_next_conduction_band_eV": 0.0, "hole_mass_mₑ": 1.4, "hole_masses_by_direction_mₑ": {"along c": 0.5, "along a": 13, "along b": 13}, "hole_density_of_states_mass_mₑ": 2.9, "effective_density_of_valence_states_at_300_K_per_cm3": 1.2e+20, "valence_top_at": "Γ", "distance_to_the_next_valence_band_eV": 0.18}, "structure": {"cell": {"a": 5.687, "b": 13.344, "c": 13.788}, "sites": [["Li", "4c", 0, 0.1948, 0.25], ["Ca", "8f", 0, 0.1463, 0.5645], ["Br", "4c", 0, 0.7491, 0.25], ["Br", "8f", 0, 0.0555, 0.1221], ["Br", "8f", 0, 0.3264, 0.0644]], "relaxed_in": "r²SCAN+rVV10", "starting_structure": "a calculated one from the Alexandria database"}, "ground_state": {"method": "r²SCAN+rVV10", "program": "dft", "energy_above_hull_meV_per_atom": 64, "magnetic_order": "none"}, "notes_on_the_results": {"notes": ["HSE06 puts the conduction bottom at Γ, so the electrons' masses may differ from these."]}, "run_times": {"this_property": ["r²SCAN+rVV10 single point with band energies, 5 runs (16 atoms, 16 k-points): from 8 s (bands at 30 k-points) to 36 s (bands at 320 k-points) on 16 vCPUs (Intel Xeon), summing to 98 s.", "BoltzTraP2, band interpolation and Boltzmann transport (16 atoms, 12 bands, 415 irreducible k-points): 3 s on 4 vCPUs (AMD EPYC).", "Together these used 26 vCPU-minutes."]}}